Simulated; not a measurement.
{"formula": "InSbTe3", "space_group": "R3m", "property": "orbital make-up of the electronic states", "method": {"name": "r²SCAN+rVV10, with Löwdin's projections of the states", "program": "our DFT code", "known_error": "In our tests on 61 crystals, our DFT code and VASP agreed within 0.05 eV on a centre and 1 point on a share nine times in ten, but another choice of orbitals often changes a share by 10 to 60% of itself, and typically moves a centre by 0.1 eV, or by 0.3 for an early metal's d and 0.7 for a metal's p."}, "notes": ["Our DFT code projects the states on free atoms' orbitals, made orthogonal by Löwdin's method, and our own script averages over energy, so counts and shares are approximate.", "A shell's centre is the mean energy of the middle 80% of its filled states, over all its element's atoms, and its marks are the means around their 10% and 90% points. Its count includes its share of the bonds, so a formally empty shell has one too.", "Energies are from the valence-band top, and states are counted down to −17 eV. A shell may have gaps between its marks, so its centre is a mean and needn't be a level. Weight in a distant band can pull a mark far out, and the centre too.", "The shares of the highest filled and the lowest empty state are means over any states that are degenerate with them. Those within 0.3 eV can differ, since a flatter band nearby can outweigh that state.", "The rest of the states lies in shells that aren't named, such as most elements' outer s, or in no orbital, as between the atoms.", "These states are calculated without spin–orbit coupling, which would split In 5p, Sb 5p and Te 5p, and could mix or swap the make-up of the band edges.", "The remaining notes are on the crystal's structure and ground state.", "Without spin–orbit coupling, a narrow gap in r²SCAN+rVV10 of a compound of Sb, Te, Hg or Tl can be too wide as well as too narrow.", "With spin–orbit coupling a gap in r²SCAN+rVV10 is usually too narrow, so it needn't be nearer the real one than the gap without."], "structure": {"cell": {"a": 4.277, "c": 30.42}, "sites": [["In", "3a", 0, 0, 0], ["Sb", "3a", 0, 0, 0.205], ["Te", "3a", 0, 0, 0.3826], ["Te", "3a", 0, 0, 0.604], ["Te", "3a", 0, 0, 0.8165]], "relaxed_in": "r²SCAN+rVV10", "starting_structure": "a calculated one, made by putting other elements into a structure from the Materials Project or the Crystallography Open Database and relaxing it with the learned potential PET-OMat"}, "values": {"filled_shells": {"In 5s": {"electrons_per_atom": 1.1, "centre_eV": -5.97, "lower_mark_eV": -10.7, "upper_mark_eV": -3.4}, "In 5p": {"electrons_per_atom": 1.8, "centre_eV": null, "lower_mark_eV": null, "upper_mark_eV": -1.6}, "Sb 5s": {"electrons_per_atom": 1.9, "centre_eV": -9.09, "lower_mark_eV": -12.6, "upper_mark_eV": -2.1}, "Sb 5p": {"electrons_per_atom": 2.8, "centre_eV": null, "lower_mark_eV": null, "upper_mark_eV": -2.0}, "Te 5s": {"electrons_per_atom": 1.8, "centre_eV": -11.15, "lower_mark_eV": -12.5, "upper_mark_eV": -6.8}, "Te 5p": {"electrons_per_atom": 4.3, "centre_eV": -2.65, "lower_mark_eV": -5.6, "upper_mark_eV": -0.8}}, "shares_within_0.3_eV_of_the_valence_band_top_percent": {"Te 5p": 78, "Sb 5s": 13, "Sb 5p": 3, "In 5p": 2, "Te 5s": 1, "In 5s": 1, "the rest": 2}, "shares_within_0.3_eV_of_the_conduction_band_bottom_percent": {"Te 5p": 45, "In 5s": 24, "Sb 5p": 16, "In 5p": 5, "Sb 5s": 3, "Te 5s": 3, "the rest": 5}, "shares_of_the_highest_filled_state_percent": {"Te 5p": 80, "Sb 5s": 14, "Te 5s": 1, "Sb 5p": 1, "In 5s": 1, "the rest": 3}, "shares_of_the_lowest_empty_state_percent": {"Te 5p": 40, "In 5s": 24, "Sb 5p": 18, "Sb 5s": 4, "Te 5s": 4, "In 5p": 3, "the rest": 5}}, "ground_state": {"method": "r²SCAN+rVV10", "program": "our DFT code", "energy_above_hull_meV_per_atom": 12, "magnetic_order": "none"}, "notes_on_the_results": {"notes": ["Part of In 5p lies far down, among the s bands, which pull its lower mark down to −11.6 eV, and can pull its centre too, which comes out at −4.96 eV, so neither is given as a value.", "Part of Sb 5p lies far down, among the s bands, which pull its lower mark down to −9.4 eV, and can pull its centre too, which comes out at −4.03 eV, so neither is given as a value."]}, "run_times": {"this_property": ["Our DFT code, r²SCAN+rVV10 single point with density of states (5 atoms, 8×8×8 k-mesh, 15×15×15 k-mesh for the density of states): 49 s on 16 vCPUs (Intel Xeon)."]}}